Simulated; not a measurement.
{"material": "amorphous Lu₂O₃ on InGaSb₂", "family": "amorphous insulators on silicon, germanium and other cubic channels", "design": {"channel": "InGaSb2", "host": "Lu", "guest": null, "share": 0.5, "nitrogen": 0}, "what": "one periodic stack of amorphous Lu₂O₃ and InGaSb₂(001), with two interfaces", "formula": "Ga24In24Lu64O108Sb40", "method": "A stack is periodic, with two abrupt interfaces on InGaSb₂(001), and has no native oxide, interlayer, hydrogen or fixed charge. Both of the channel's faces end in Ga and In. The insulator has just enough extra anions to take the electrons of the faces' cut bonds. The channel is an unstrained, ordered cell of eight atoms, and not a random alloy. The insulator was melted and quenched between the faces by the learned potential PET-MAD, with every mass set to 25 u, under restraints that keep the channel whole, its back bonds free of anions, the anions apart and the film unpolarised. Then r²SCAN relaxed it for up to about eight steps at one k-point, with the channel's inner planes held, and lined up the two sides by the potentials at their atoms. The insulator's edges are medians over 6 cells of the glass alone, which PET-MAD quenched and r²SCAN relaxed. They are from PBE0 with 1/ε∞ of exact exchange, in one snapshot of PET-MAD's zero-point and 300 K vibrations. The channel's edges are HSE06's at r²SCAN's lattice, with the valence edge raised as spin–orbit coupling raises r²SCAN's. The code is our DFT code, but for the channel's lattice and spin–orbit shift and the glass's ε∞, which are VASP's.", "check_against_measurements": {"summary": "This method failed its check, against internal photoemission from one group on 12 channels and photoemission from seven groups on silicon. Between channels, a change in the insulator's conduction edge over the channel's valence edge was 0.68 eV off (root mean square), where 0.5 was allowed and predicting no change gives 0.70. A change of insulator was 0.69 eV off for electrons, against 0.64, and 0.87 for holes, against 0.92. Without silica, both were about twice as far off as predicting no change. Against internal photoemission, the conduction edges of insulators other than silica lay 0.5 eV too low on silicon, on average, and 0.5 eV too high on germanium. Barriers for holes were 0.7 eV too high on average, and Al₂O₃'s and HfO₂'s on silicon 0.9 to 2.3 eV too high. Nine of the alloy channels weren't compared, SiGe among them. The channel's gap, which the barrier for electrons subtracts, is unchecked, as are the density, the permittivity and the bonds.", "properties": {}}, "caveats": ["The potential feels no long-range field, and it sets where the ions near the interface end up, and so the interface's dipole. Melting eight pairs again in r²SCAN moved their mean barriers by up to 0.7 eV, and the standard errors leave that out.", "A stack has a gap if r²SCAN gives it over 0.3 eV at its one k-point. The others are averaged in, and the mean is unsound if they are the majority.", "By our own rule, a cell is partly crystallised if its cations' strongest Bragg peak is over half a perfect crystal's. Glassy ones have 0.15 to 0.4 of it, and some lie between.", "The hybrid's gaps of these glasses can miss those of real films by about 2 eV either way. Silica's is 9.9 eV against a measured 8.9 (Afanas'ev and Stesmans, 2000)."], "caution": "Some of these results are doubtful; see the notes after them.", "this_stack": {"electron_barrier_ev": 2.617, "hole_barrier_ev": 2.757, "r2scan_gap_at_one_k_point_ev": 0.97}, "mean_of_all_stacks": {"electron_barrier_ev": 2.675, "hole_barrier_ev": 2.699, "percent_with_a_gap": 90.0}, "partly_crystallised": false, "strongest_bragg_peak_of_the_cations": 0.464, "mean_atom_of_the_channel_faces": {"bonds_to_insulator_anions": 2.125, "bonds_to_insulator_cations": 0.125, "bonds_along_the_face": 0.0, "share_with_under_four_bonds": 0.0}, "largest_force_left_ev_angstrom": 0.416, "quench_ps": 14.1, "structure_from_learned_potential": {"lattice_angstrom": [[12.697, 0.0, 0.0], [0.0, 12.697, 0.0], [0.0, 0.0, 32.84]], "sites_fractional": [["Ga", 0.9674, 0.9976, 0.4864], ["In", 0.2641, 0.2675, 0.4917], ["Ga", 0.0327, 0.5096, 0.4742], ["In", 0.2252, 0.753, 0.4792], ["Ga", 0.4656, 0.9346, 0.4801], ["In", 0.6914, 0.2629, 0.4933], ["Ga", 0.4841, 0.4785, 0.4748], ["In", 0.759, 0.8, 0.489], ["Sb", 0.1199, 0.3574, 0.4325], ["Sb", 0.3811, 0.1183, 0.4414], ["Sb", 0.0957, 0.8857, 0.435], ["Sb", 0.3777, 0.6306, 0.4344], ["Sb", 0.6118, 0.3743, 0.4276], ["Sb", 0.8614, 0.1427, 0.4441], ["Sb", 0.6134, 0.8679, 0.4302], ["Sb", 0.8834, 0.6396, 0.4414], ["Ga", 0.9884, 0.2429, 0.3877], ["In", 0.248, 0.0016, 0.3887], ["Ga", 0.996, 0.75, 0.3864], ["In", 0.2495, 0.4977, 0.3871], ["Ga", 0.4915, 0.2395, 0.3863], ["In", 0.7521, 0.0071, 0.3883], ["Ga", 0.4957, 0.7439, 0.3846], ["In", 0.7575, 0.5092, 0.3879], ["Sb", 0.1164, 0.125, 0.3383], ["Sb", 0.3836, 0.375, 0.3383], ["Sb", 0.1164, 0.625, 0.3383], ["Sb", 0.3836, 0.875, 0.3383], ["Sb", 0.6164, 0.125, 0.3383], ["Sb", 0.8836, 0.375, 0.3383], ["Sb", 0.6164, 0.625, 0.3383], ["Sb", 0.8836, 0.875, 0.3383], ["Ga", 0.0, 0.0, 0.29], ["In", 0.25, 0.25, 0.29], ["Ga", 0.0, 0.5, 0.29], ["In", 0.25, 0.75, 0.29], ["Ga", 0.5, 0.0, 0.29], ["In", 0.75, 0.25, 0.29], ["Ga", 0.5, 0.5, 0.29], ["In", 0.75, 0.75, 0.29], ["Sb", 0.1164, 0.375, 0.2417], ["Sb", 0.3836, 0.125, 0.2417], ["Sb", 0.1164, 0.875, 0.2417], ["Sb", 0.3836, 0.625, 0.2417], ["Sb", 0.6164, 0.375, 0.2417], ["Sb", 0.8836, 0.125, 0.2417], ["Sb", 0.6164, 0.875, 0.2417], ["Sb", 0.8836, 0.625, 0.2417], ["Ga", 0.0, 0.25, 0.1933], ["In", 0.25, 0.0, 0.1933], ["Ga", 0.0, 0.75, 0.1933], ["In", 0.25, 0.5, 0.1933], ["Ga", 0.5, 0.25, 0.1933], ["In", 0.75, 0.0, 0.1933], ["Ga", 0.5, 0.75, 0.1933], ["In", 0.75, 0.5, 0.1933], ["Sb", 0.1164, 0.125, 0.145], ["Sb", 0.3836, 0.375, 0.145], ["Sb", 0.1164, 0.625, 0.145], ["Sb", 0.3836, 0.875, 0.145], ["Sb", 0.6164, 0.125, 0.145], ["Sb", 0.8836, 0.375, 0.145], ["Sb", 0.6164, 0.625, 0.145], ["Sb", 0.8836, 0.875, 0.145], ["Ga", 0.0012, 0.0011, 0.0934], ["In", 0.2476, 0.2496, 0.0965], ["Ga", 0.0016, 0.4964, 0.0978], ["In", 0.2492, 0.7535, 0.0962], ["Ga", 0.4986, 0.0029, 0.1018], ["In", 0.7526, 0.2494, 0.0938], ["Ga", 0.5021, 0.5007, 0.0968], ["In", 0.7549, 0.7465, 0.0969], ["Sb", 0.1062, 0.3679, 0.0465], ["Sb", 0.383, 0.1158, 0.0535], ["Sb", 0.1265, 0.8802, 0.0435], ["Sb", 0.3906, 0.6312, 0.0509], ["Sb", 0.6344, 0.3962, 0.046], ["Sb", 0.8822, 0.1238, 0.0403], ["Sb", 0.6211, 0.8873, 0.0565], ["Sb", 0.9025, 0.6317, 0.0495], ["Ga", 0.9766, 0.2766, 0.9916], ["In", 0.2893, 0.9734, 0.9956], ["Ga", 0.0376, 0.7275, 0.9976], ["In", 0.2386, 0.5111, 0.0104], ["Ga", 0.5138, 0.2423, 0.0161], ["In", 0.7151, 0.0107, 0.997], ["Ga", 0.4986, 0.7796, 0.0094], ["In", 0.802, 0.516, 0.9905], ["O", 0.5865, 0.5946, 0.8038], ["Lu", 0.714, 0.2788, 0.9601], ["O", 0.5042, 0.2211, 0.89], ["O", 0.9384, 0.5871, 0.5965], ["O", 0.5924, 0.7544, 0.969], ["O", 0.7184, 0.3512, 0.5466], ["O", 0.5412, 0.9886, 0.9059], ["O", 0.4528, 0.28, 0.9678], ["Lu", 0.0634, 0.5867, 0.6486], ["O", 0.9126, 0.5836, 0.6818], ["O", 0.8314, 0.31, 0.8474], ["O", 0.2376, 0.323, 0.9043], ["O", 0.7555, 0.1669, 0.9182], ["Lu", 0.8074, 0.7426, 0.9055], ["Lu", 0.1404, 0.5335, 0.7588], ["O", 0.303, 0.0914, 0.8639], ["Lu", 0.4544, 0.1168, 0.5525], ["O", 0.19, 0.3562, 0.5426], ["Lu", 0.8591, 0.7228, 0.6234], ["Lu", 0.0449, 0.6473, 0.5499], ["Lu", 0.2642, 0.7408, 0.8495], ["O", 0.973, 0.493, 0.5262], ["O", 0.7855, 0.9589, 0.9431], ["Lu", 0.3386, 0.7916, 0.5628], ["O", 0.1553, 0.5448, 0.5883], ["Lu", 0.4585, 0.1172, 0.8394], ["Lu", 0.4874, 0.1535, 0.6535], ["Lu", 0.8255, 0.4847, 0.5595], ["O", 0.4151, 0.7214, 0.8232], ["Lu", 0.3881, 0.3752, 0.9202], ["Lu", 0.7849, 0.3175, 0.7825], ["O", 0.77, 0.4314, 0.7347], ["O", 0.7081, 0.202, 0.7466], ["O", 0.1023, 0.2346, 0.6053], ["O", 0.3627, 0.405, 0.4895], ["O", 0.0366, 0.4162, 0.6478], ["O", 0.1136, 0.2127, 0.8438], ["Lu", 0.3933, 0.6709, 0.7638], ["Lu", 0.0532, 0.3916, 0.5817], ["Lu", 0.9157, 0.0761, 0.9303], ["Lu", 0.6619, 0.045, 0.7728], ["Lu", 0.8253, 0.4759, 0.8839], ["O", 0.4075, 0.8474, 0.6744], ["Lu", 0.2002, 0.0669, 0.7017], ["O", 0.6547, 0.166, 0.6527], ["O", 0.2908, 0.1658, 0.5457], ["O", 0.6269, 0.8741, 0.7793], ["Lu", 0.4616, 0.914, 0.7335], ["O", 0.1719, 0.7637, 0.5435], ["O", 0.8118, 0.5846, 0.9345], ["O", 0.2569, 0.731, 0.6209], ["Lu", 0.9489, 0.081, 0.7472], ["O", 0.3212, 0.4962, 0.9562], ["Lu", 0.0658, 0.8579, 0.9098], ["O", 0.6068, 0.1444, 0.9845], ["O", 0.4068, 0.5003, 0.7627], ["O", 0.953, 0.7984, 0.5716], ["O", 0.4892, 0.269, 0.7034], ["Lu", 0.7062, 0.0087, 0.8849], ["Lu", 0.664, 0.3019, 0.696], ["Lu", 0.3296, 0.5592, 0.6188], ["O", 0.0873, 0.7493, 0.7147], ["O", 0.3744, 0.62, 0.684], ["O", 0.0148, 0.0429, 0.8081], ["O", 0.3035, 0.3983, 0.6499], ["O", 0.9023, 0.0437, 0.6848], ["O", 0.7558, 0.9032, 0.6101], ["O", 0.8558, 0.8161, 0.6896], ["O", 0.5774, 0.4664, 0.7001], ["O", 0.1766, 0.5427, 0.694], ["O", 0.0268, 0.7544, 0.6404], ["O", 0.8242, 0.9924, 0.7734], ["O", 0.7631, 0.6931, 0.7612], ["O", 0.2111, 0.6712, 0.7895], ["Lu", 0.2916, 0.2901, 0.5965], ["Lu", 0.6047, 0.8992, 0.5761], ["O", 0.6708, 0.6748, 0.6782], ["O", 0.7618, 0.8652, 0.8558], ["Lu", 0.6973, 0.8128, 0.721], ["O", 0.2094, 0.7924, 0.9106], ["O", 0.969, 0.7883, 0.9552], ["O", 0.6188, 0.7313, 0.8819], ["O", 0.3038, 0.0882, 0.9508], ["Lu", 0.9723, 0.1692, 0.6455], ["O", 0.6315, 0.9647, 0.7032], ["O", 0.5292, 0.7376, 0.7305], ["Lu", 0.6539, 0.5676, 0.7447], ["O", 0.8407, 0.2854, 0.6677], ["O", 0.6403, 0.3601, 0.8128], ["Lu", 0.5391, 0.3688, 0.5673], ["Lu", 0.4811, 0.4083, 0.8099], ["O", 0.5308, 0.9814, 0.5273], ["Lu", 0.01, 0.8956, 0.6803], ["O", 0.0693, 0.0244, 0.9088], ["Lu", 0.749, 0.0251, 0.6581], ["O", 0.3636, 0.8459, 0.5011], ["Lu", 0.1589, 0.0863, 0.5772], ["O", 0.8736, 0.052, 0.8692], ["O", 0.5533, 0.5047, 0.5238], ["Lu", 0.3443, 0.9673, 0.6368], ["Lu", 0.389, 0.1851, 0.7481], ["O", 0.1477, 0.6379, 0.9839], ["O", 0.6542, 0.7726, 0.5368], ["O", 0.3834, 0.0555, 0.6987], ["O", 0.8927, 0.3555, 0.5888], ["Lu", 0.6794, 0.7478, 0.8181], ["O", 0.0185, 0.2104, 0.945], ["O", 0.3103, 0.8249, 0.7454], ["O", 0.7206, 0.5964, 0.5901], ["Lu", 0.9513, 0.1835, 0.8397], ["Lu", 0.1631, 0.3524, 0.6829], ["O", 0.8471, 0.9307, 0.5103], ["O", 0.2294, 0.1221, 0.7661], ["O", 0.8411, 0.1104, 0.6056], ["O", 0.4088, 0.8687, 0.9784], ["Lu", 0.4063, 0.4306, 0.7037], ["O", 0.0797, 0.9713, 0.7329], ["O", 0.0583, 0.3882, 0.7329], ["O", 0.258, 0.9434, 0.5819], ["O", 0.373, 0.6307, 0.555], ["Lu", 0.1219, 0.8439, 0.5993], ["Lu", 0.1889, 0.1598, 0.9091], ["Lu", 0.4694, 0.1196, 0.9392], ["O", 0.0356, 0.993, 0.6181], ["Lu", 0.2746, 0.5029, 0.5301], ["O", 0.2726, 0.1255, 0.6351], ["Lu", 0.1815, 0.0497, 0.8224], ["O", 0.9878, 0.4955, 0.8687], ["O", 0.206, 0.5892, 0.8765], ["O", 0.1823, 0.8817, 0.8293], ["O", 0.4505, 0.4621, 0.8693], ["O", 0.9435, 0.2337, 0.7778], ["O", 0.4003, 0.7027, 0.9045], ["O", 0.0829, 0.188, 0.6972], ["O", 0.9749, 0.788, 0.7888], ["Lu", 0.1344, 0.2783, 0.7745], ["Lu", 0.9251, 0.6937, 0.7337], ["Lu", 0.5022, 0.7165, 0.6633], ["O", 0.3757, 0.4289, 0.5762], ["Lu", 0.6522, 0.5294, 0.6442], ["O", 0.4537, 0.2395, 0.6003], ["Lu", 0.2607, 0.6443, 0.9329], ["O", 0.5542, 0.2306, 0.5275], ["Lu", 0.1383, 0.8251, 0.7695], ["Lu", 0.5089, 0.8223, 0.9221], ["O", 0.4927, 0.0233, 0.6087], ["Lu", 0.899, 0.964, 0.573], ["Lu", 0.7631, 0.2622, 0.6054], ["O", 0.2757, 0.3147, 0.7311], ["Lu", 0.9687, 0.6437, 0.8327], ["O", 0.5093, 0.5766, 0.6204], ["O", 0.1437, 0.592, 0.4967], ["Lu", 0.5586, 0.6433, 0.5605], ["O", 0.8572, 0.3572, 0.9782], ["O", 0.4959, 0.7869, 0.5964], ["O", 0.8093, 0.6294, 0.8526], ["O", 0.4788, 0.0507, 0.7766], ["Lu", 0.2522, 0.7572, 0.6858], ["O", 0.6935, 0.383, 0.9132], ["O", 0.4247, 0.2538, 0.805], ["O", 0.9852, 0.5745, 0.7736], ["O", 0.0326, 0.0317, 0.5356], ["Lu", 0.5008, 0.6222, 0.8627], ["Lu", 0.9058, 0.9168, 0.8242], ["O", 0.6437, 0.1077, 0.8355], ["Lu", 0.6672, 0.2655, 0.8666], ["O", 0.1724, 0.418, 0.8054], ["Lu", 0.1461, 0.4353, 0.8672], ["Lu", 0.9184, 0.4192, 0.6979], ["O", 0.1923, 0.914, 0.6656], ["O", 0.6421, 0.371, 0.6247], ["O", 0.9554, 0.7858, 0.8715]]}, "structure_after_r2scan": {"lattice_angstrom": [[12.697, 0.0, 0.0], [0.0, 12.697, 0.0], [0.0, 0.0, 32.84]], "sites_fractional": [["Ga", 0.9714, 0.9954, 0.4835], ["In", 0.2685, 0.2596, 0.4899], ["Ga", 0.0351, 0.5054, 0.4716], ["In", 0.2268, 0.7465, 0.4785], ["Ga", 0.4704, 0.9284, 0.4788], ["In", 0.6918, 0.2559, 0.4912], ["Ga", 0.4828, 0.4707, 0.4727], ["In", 0.7664, 0.7923, 0.4877], ["Sb", 0.1216, 0.3512, 0.4317], ["Sb", 0.3862, 0.1132, 0.4406], ["Sb", 0.0994, 0.8811, 0.4342], ["Sb", 0.3798, 0.6283, 0.4339], ["Sb", 0.6129, 0.3692, 0.4261], ["Sb", 0.8627, 0.1408, 0.4428], ["Sb", 0.6178, 0.8605, 0.4295], ["Sb", 0.8871, 0.6359, 0.4395], ["Ga", 0.9885, 0.2427, 0.3869], ["In", 0.2488, 0.0015, 0.3888], ["Ga", 0.997, 0.7501, 0.3855], ["In", 0.249, 0.4959, 0.3875], ["Ga", 0.4903, 0.2369, 0.3856], ["In", 0.7504, 0.0053, 0.3886], ["Ga", 0.4952, 0.7426, 0.384], ["In", 0.7563, 0.5076, 0.3879], ["Sb", 0.1164, 0.125, 0.3383], ["Sb", 0.3836, 0.375, 0.3383], ["Sb", 0.1164, 0.625, 0.3383], ["Sb", 0.3836, 0.875, 0.3383], ["Sb", 0.6164, 0.125, 0.3383], ["Sb", 0.8836, 0.375, 0.3383], ["Sb", 0.6164, 0.625, 0.3383], ["Sb", 0.8836, 0.875, 0.3383], ["Ga", 0.0, 0.0, 0.29], ["In", 0.25, 0.25, 0.29], ["Ga", 0.0, 0.5, 0.29], ["In", 0.25, 0.75, 0.29], ["Ga", 0.5, 0.0, 0.29], ["In", 0.75, 0.25, 0.29], ["Ga", 0.5, 0.5, 0.29], ["In", 0.75, 0.75, 0.29], ["Sb", 0.1164, 0.375, 0.2417], ["Sb", 0.3836, 0.125, 0.2417], ["Sb", 0.1164, 0.875, 0.2417], ["Sb", 0.3836, 0.625, 0.2417], ["Sb", 0.6164, 0.375, 0.2417], ["Sb", 0.8836, 0.125, 0.2417], ["Sb", 0.6164, 0.875, 0.2417], ["Sb", 0.8836, 0.625, 0.2417], ["Ga", 0.0, 0.25, 0.1933], ["In", 0.25, 0.0, 0.1933], ["Ga", 0.0, 0.75, 0.1933], ["In", 0.25, 0.5, 0.1933], ["Ga", 0.5, 0.25, 0.1933], ["In", 0.75, 0.0, 0.1933], ["Ga", 0.5, 0.75, 0.1933], ["In", 0.75, 0.5, 0.1933], ["Sb", 0.1164, 0.125, 0.145], ["Sb", 0.3836, 0.375, 0.145], ["Sb", 0.1164, 0.625, 0.145], ["Sb", 0.3836, 0.875, 0.145], ["Sb", 0.6164, 0.125, 0.145], ["Sb", 0.8836, 0.375, 0.145], ["Sb", 0.6164, 0.625, 0.145], ["Sb", 0.8836, 0.875, 0.145], ["Ga", 0.0072, 0.9986, 0.0933], ["In", 0.2449, 0.2509, 0.096], ["Ga", 0.0009, 0.4978, 0.0963], ["In", 0.25, 0.7536, 0.0951], ["Ga", 0.4996, 0.0026, 0.1007], ["In", 0.7533, 0.2512, 0.0951], ["Ga", 0.5024, 0.5011, 0.0972], ["In", 0.7554, 0.7468, 0.0967], ["Sb", 0.1031, 0.3672, 0.0445], ["Sb", 0.3859, 0.1219, 0.0521], ["Sb", 0.1355, 0.8848, 0.0397], ["Sb", 0.3933, 0.6309, 0.05], ["Sb", 0.6385, 0.4016, 0.048], ["Sb", 0.8895, 0.1265, 0.045], ["Sb", 0.6214, 0.8843, 0.0551], ["Sb", 0.9053, 0.6377, 0.0474], ["Ga", 0.9614, 0.2786, 0.9916], ["In", 0.3117, 0.9754, 0.9928], ["Ga", 0.0476, 0.7272, 0.9949], ["In", 0.2435, 0.5065, 0.0107], ["Ga", 0.5286, 0.2412, 0.0176], ["In", 0.7316, 0.0135, 0.0021], ["Ga", 0.5073, 0.7724, 0.0059], ["In", 0.8008, 0.5183, 0.99], ["O", 0.5816, 0.5987, 0.7986], ["Lu", 0.6976, 0.2883, 0.957], ["O", 0.5039, 0.2188, 0.885], ["O", 0.9327, 0.583, 0.5943], ["O", 0.5994, 0.7428, 0.9655], ["O", 0.7235, 0.3348, 0.5457], ["O", 0.5529, 0.9842, 0.8993], ["O", 0.5112, 0.2884, 0.9633], ["Lu", 0.0653, 0.5777, 0.646], ["O", 0.9167, 0.5644, 0.6803], ["O", 0.8365, 0.2958, 0.8456], ["O", 0.2586, 0.3121, 0.9032], ["O", 0.713, 0.1669, 0.9148], ["Lu", 0.8508, 0.7348, 0.9054], ["Lu", 0.1486, 0.5258, 0.7555], ["O", 0.3178, 0.0722, 0.8588], ["Lu", 0.4611, 0.1068, 0.5505], ["O", 0.1954, 0.345, 0.5407], ["Lu", 0.8553, 0.7235, 0.624], ["Lu", 0.045, 0.6394, 0.5486], ["Lu", 0.2612, 0.7239, 0.8491], ["O", 0.9771, 0.486, 0.5235], ["O", 0.7968, 0.9739, 0.9465], ["Lu", 0.344, 0.7795, 0.5609], ["O", 0.1554, 0.5359, 0.5856], ["Lu", 0.4772, 0.0959, 0.8381], ["Lu", 0.4995, 0.1415, 0.6512], ["Lu", 0.8318, 0.4721, 0.5573], ["O", 0.3989, 0.6933, 0.8177], ["Lu", 0.4081, 0.3686, 0.9194], ["Lu", 0.7988, 0.2853, 0.7806], ["O", 0.7926, 0.3957, 0.7335], ["O", 0.7194, 0.1794, 0.7426], ["O", 0.1141, 0.2257, 0.6062], ["O", 0.358, 0.4017, 0.4848], ["O", 0.0532, 0.4058, 0.6468], ["O", 0.1351, 0.2039, 0.8419], ["Lu", 0.4346, 0.6497, 0.7584], ["Lu", 0.0617, 0.3798, 0.5806], ["Lu", 0.942, 0.0656, 0.935], ["Lu", 0.674, 0.0245, 0.7699], ["Lu", 0.8425, 0.4693, 0.8817], ["O", 0.4082, 0.8366, 0.6711], ["Lu", 0.2095, 0.052, 0.7004], ["O", 0.6665, 0.1507, 0.6505], ["O", 0.2979, 0.156, 0.5438], ["O", 0.6654, 0.8538, 0.7797], ["Lu", 0.4597, 0.8998, 0.7293], ["O", 0.1768, 0.7542, 0.5417], ["O", 0.8353, 0.5766, 0.9331], ["O", 0.2657, 0.7181, 0.6193], ["Lu", 0.9638, 0.0731, 0.7472], ["O", 0.3343, 0.484, 0.958], ["Lu", 0.0883, 0.8593, 0.9058], ["O", 0.6208, 0.1384, 0.9908], ["O", 0.4135, 0.4809, 0.76], ["O", 0.9629, 0.7933, 0.5693], ["O", 0.5038, 0.2581, 0.7008], ["Lu", 0.7232, 0.0083, 0.8854], ["Lu", 0.6803, 0.2874, 0.6936], ["Lu", 0.3356, 0.5485, 0.6178], ["O", 0.0863, 0.7449, 0.7153], ["O", 0.3926, 0.6036, 0.6836], ["O", 0.0262, 0.0357, 0.8102], ["O", 0.3081, 0.3902, 0.6484], ["O", 0.9119, 0.0298, 0.6849], ["O", 0.7664, 0.8909, 0.6078], ["O", 0.8626, 0.803, 0.6879], ["O", 0.5985, 0.4613, 0.7025], ["O", 0.1847, 0.5685, 0.6921], ["O", 0.0297, 0.7448, 0.6393], ["O", 0.8393, 0.9949, 0.7762], ["O", 0.7661, 0.6584, 0.7554], ["O", 0.1638, 0.6598, 0.7996], ["Lu", 0.3011, 0.2801, 0.5942], ["Lu", 0.6121, 0.888, 0.5743], ["O", 0.6838, 0.6906, 0.6595], ["O", 0.7844, 0.854, 0.8612], ["Lu", 0.7031, 0.7905, 0.7185], ["O", 0.2207, 0.7804, 0.911], ["O", 0.9822, 0.7865, 0.9498], ["O", 0.6143, 0.7264, 0.8739], ["O", 0.3427, 0.091, 0.9479], ["Lu", 0.9794, 0.1504, 0.6434], ["O", 0.6454, 0.951, 0.7036], ["O", 0.5397, 0.7438, 0.7228], ["Lu", 0.6788, 0.5131, 0.7562], ["O", 0.8563, 0.2704, 0.6651], ["O", 0.6518, 0.374, 0.8019], ["Lu", 0.5484, 0.3614, 0.5674], ["Lu", 0.4819, 0.3916, 0.8078], ["O", 0.5414, 0.973, 0.5251], ["Lu", 0.0184, 0.882, 0.6811], ["O", 0.099, 0.0267, 0.916], ["Lu", 0.7589, 0.0088, 0.658], ["O", 0.3679, 0.8407, 0.4995], ["Lu", 0.1639, 0.0766, 0.5746], ["O", 0.8925, 0.0514, 0.8744], ["O", 0.5553, 0.4902, 0.5209], ["Lu", 0.3487, 0.9578, 0.6343], ["Lu", 0.4049, 0.1693, 0.7455], ["O", 0.1542, 0.6331, 0.9824], ["O", 0.6637, 0.7609, 0.5354], ["O", 0.3943, 0.0426, 0.6966], ["O", 0.9025, 0.3434, 0.5861], ["Lu", 0.7052, 0.7294, 0.8191], ["O", 0.9893, 0.2202, 0.9425], ["O", 0.3156, 0.7944, 0.7449], ["O", 0.7115, 0.5671, 0.5834], ["Lu", 0.9699, 0.1789, 0.842], ["Lu", 0.1738, 0.3166, 0.6776], ["O", 0.8538, 0.9248, 0.5071], ["O", 0.2445, 0.1107, 0.7629], ["O", 0.8483, 0.0971, 0.6041], ["O", 0.4198, 0.8625, 0.9746], ["Lu", 0.4189, 0.4161, 0.7007], ["O", 0.0908, 0.9605, 0.7344], ["O", 0.0844, 0.3767, 0.7286], ["O", 0.2622, 0.9343, 0.5797], ["O", 0.3777, 0.6194, 0.5522], ["Lu", 0.1274, 0.8328, 0.5986], ["Lu", 0.2267, 0.147, 0.9042], ["Lu", 0.5086, 0.118, 0.9367], ["O", 0.0433, 0.9859, 0.6148], ["Lu", 0.2753, 0.4962, 0.5285], ["O", 0.2809, 0.1181, 0.6352], ["Lu", 0.1938, 0.039, 0.8181], ["O", 0.0057, 0.4807, 0.8644], ["O", 0.2245, 0.5718, 0.8795], ["O", 0.1835, 0.8737, 0.8303], ["O", 0.4608, 0.4506, 0.8667], ["O", 0.964, 0.2263, 0.7775], ["O", 0.409, 0.6981, 0.902], ["O", 0.0898, 0.1687, 0.6955], ["O", 0.9675, 0.7781, 0.7858], ["Lu", 0.1541, 0.2709, 0.7731], ["Lu", 0.9279, 0.6763, 0.7315], ["Lu", 0.5089, 0.7108, 0.6576], ["O", 0.3807, 0.4182, 0.5737], ["Lu", 0.6613, 0.5237, 0.6433], ["O", 0.4637, 0.2293, 0.5987], ["Lu", 0.2781, 0.6352, 0.9347], ["O", 0.554, 0.2248, 0.5246], ["Lu", 0.1387, 0.8131, 0.7701], ["Lu", 0.5213, 0.815, 0.9178], ["O", 0.5005, 0.0108, 0.6066], ["Lu", 0.9075, 0.9547, 0.5702], ["Lu", 0.7735, 0.2503, 0.6039], ["O", 0.2913, 0.2971, 0.7268], ["Lu", 0.9972, 0.631, 0.8273], ["O", 0.5142, 0.5619, 0.6182], ["O", 0.1461, 0.5868, 0.4938], ["Lu", 0.5647, 0.6293, 0.5577], ["O", 0.8417, 0.3579, 0.9808], ["O", 0.5005, 0.7763, 0.5923], ["O", 0.8297, 0.6211, 0.8505], ["O", 0.4898, 0.0286, 0.775], ["Lu", 0.2547, 0.7356, 0.6856], ["O", 0.7004, 0.3873, 0.9065], ["O", 0.445, 0.2345, 0.8021], ["O", 0.9887, 0.5529, 0.7686], ["O", 0.0374, 0.0311, 0.5321], ["Lu", 0.4992, 0.6147, 0.8584], ["Lu", 0.9166, 0.9082, 0.8238], ["O", 0.659, 0.1021, 0.8321], ["Lu", 0.6695, 0.264, 0.8633], ["O", 0.1919, 0.4114, 0.8027], ["Lu", 0.1647, 0.4223, 0.8655], ["Lu", 0.9358, 0.4029, 0.6971], ["O", 0.1963, 0.9014, 0.6645], ["O", 0.6536, 0.3597, 0.626], ["O", 0.9853, 0.7741, 0.8677]]}, "definitions": "The barrier for holes is the channel's valence edge less the insulator's, and that for electrons is the insulator's conduction edge less the channel's. By our own rule, the glass's valence edge passes over one filled level for every 20 anions, which in oxides usually puts it 0.2 to 0.7 eV under the highest, and with nitrogen can put it further. Its conduction edge passes over up to as many empty levels that are spread over fewer than ten atoms.", "notes_on_the_results": {"caveats": ["The channel has next to no gap in this calculation, and any that the real one has would lower the barrier for electrons."]}, "run_times": ["r²SCAN and HSE06 on the channel's crystal in our DFT code (8 atoms): 296 s on 16 vCPUs (Intel Xeon).", "melt, quench and vibrations of the glass with PET-MAD, 6 runs (100 atoms): 776 to 1,995 s each on 4 vCPUs (AMD EPYC, Intel Xeon).", "r²SCAN relaxation of the glass in our DFT code, 6 runs (100 atoms): 135 to 831 s each on 16 vCPUs (AMD EPYC).", "levels of the glass in our DFT code, once with HSE06 and twice with dielectric-dependent PBE0, 6 runs (100 atoms): 531 to 915 s each on 16 vCPUs (AMD EPYC, Intel Xeon).", "melt and quench of the insulator on the channel with PET-MAD, 10 runs (260 atoms): 646 to 1,400 s each on 16 vCPUs (AMD EPYC, Intel Xeon).", "r²SCAN relaxation of the stack in our DFT code, 10 runs (260 atoms): 502 to 1,540 s each on 16 vCPUs (AMD EPYC, Intel Xeon)."]}